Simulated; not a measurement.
{"formula": "Y3Mg5", "space_group": "Cmmm", "property": "surface energy and work function", "of": {"face": "(0 1 0)", "terminations": ["Y, with 2 Mg at 0.11 Å beneath it as cut", "YMg3, with Y at 2.53 Å beneath it as cut"]}, "method": {"name": "r²SCAN on a slab", "program": "dft", "known_error": "In our r²SCAN tests, work functions were 0.2 eV too low on average and up to 0.7 (37 faces of 16 crystals), and five elements' mean surface energies within 21% of measurement; compounds' are untested."}, "notes": ["The surface stress is rough: in our test on one face of a metal, it went from 0.8 to 1.9 N/m with the mesh and the thickness.", "The cut breaks 19.9 Y–Mg (3.17 to 3.63 Å), 15.0 Mg–Mg (3.27 to 3.71 Å) and 5.0 Y–Y (3.79 Å) bonds per nm², for the two new faces together.", "The slab's two sides differ, so its energy and stress are their means, and any pair of numbers is in the order of the terminations.", "The slab is bare and stoichiometric. A learned potential (PET-OMat) chose its cut and starting positions, from which r²SCAN relaxed it, with its middle held. A reconstruction may have been missed, and no other thickness was tried."], "structure": {"cell": {"a": 7.707, "b": 10.566, "c": 5.206}, "sites": [["Y", "2a", 0, 0, 0], ["Y", "4j", 0, 0.2602, 0.5], ["Mg", "2b", 0.5, 0, 0], ["Mg", "4e", 0.25, 0.25, 0], ["Mg", "4h", 0.2519, 0, 0.5]], "relaxed_in": "r²SCAN", "starting_structure": "a calculated one from the Alexandria database", "slab": {"atoms": 24, "thickness_A": 15.8, "surface_cell": {"a": 5.21, "b": 7.71, "gamma": 90.0}}}, "values": {"mean_surface_energy_J_per_m2": 0.98, "work_function_eV": [3.5, 3.43], "mean_tensile_surface_stress_averaged_over_directions_N_per_m": 0.4, "outer_atoms_move_out_from_slab_middle_A": [{"Y": -0.02}, {"Mg": {"least": -0.3, "greatest": 0.03}, "Y": -0.11}]}, "ground_state": {"method": "r²SCAN", "program": "dft", "energy_above_hull_meV_per_atom": 22, "magnetic_order": "none"}, "run_times": {"this_property": ["The learned potential PET-OMat, first guess at the structure, which DFT may not use (8 atoms): 8 s on 4 vCPUs (AMD EPYC).", "The learned potential PET-OMat, screening and relaxations of candidate slabs, 3 runs (at most 112 atoms): from 28 s (1 face) to 2.0 min (12 faces) on 16 vCPUs, summing to 3.5 min.", "r²SCAN relaxation in a fixed cell, 4 runs (cell with vacuum): from 26 s (24 atoms, 36 k-points, 4 steps) to 76 s (48 atoms, 24 k-points, 6 steps) on 16 vCPUs (AMD EPYC), summing to 2.8 min.", "r²SCAN single point, 8 runs: from 6 s (8 atoms, 1,053 k-points) to 59 s (48 atoms, 54 k-points, cell with vacuum) on 16 vCPUs, summing to 4.1 min.", "Together these used 2.8 vCPU-hours.", "These runs were for 4 cuts of its faces together."]}}